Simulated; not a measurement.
{"formula": "K2LiBO3", "space_group": "C2", "property": "infrared spectrum", "method": {"name": "r²SCAN, from the harmonic vibrations at Γ and the Born charges", "program": "dft", "known_error": "In our tests of r²SCAN on 200 measured infrared and Raman lines of 41 crystals, half of the frequencies were within 1.6% and nine in ten within 7%, soft ones worst, but no intensity was compared with a measurement."}, "notes": ["By symmetry, the optical modes are 19A + 20B, seen in both Raman and infrared spectra.", "Only a few kinds of bond are examined in naming a mode's motion, so it may also stretch others.", "The lines are at their harmonic, transverse frequencies. Stability away from Γ wasn't calculated. Intensities are areas, averaged over directions and for a mole of the formula as it's written. A relative one has the largest as 100. Brackets give the direction of the field that is absorbed. Only the main shares of the kinetic energy are given.", "The remaining notes are on the crystal's structure and ground state.", "The gap in r²SCAN is typically 20 to 30% too narrow, by our tests."], "structure": {"cell": {"a": 8.718, "b": 6.062, "c": 7.329, "beta": 102.9}, "sites": [["K", "2a", 0, 0, 0], ["K", "2b", 0, 0.1625, 0.5], ["K", "4c", 0.1741, 0.6646, 0.6764], ["Li", "4c", 0.1354, 0.4066, 0.9687], ["B", "4c", 0.1477, 0.6389, 0.2166], ["O", "4c", 0.0674, 0.4374, 0.2116], ["O", "4c", 0.13, 0.8072, 0.3351], ["O", "4c", 0.2409, 0.6661, 0.0856]], "relaxed_in": "r²SCAN", "starting_structure": "a measured one from the Crystallography Open Database"}, "values": {"infrared_active_lines": 39, "strongest_line_cm-1": 1148, "its_intensity_km_per_mol": 673, "total_intensity_km_per_mol": 3356, "highest_polar_longitudinal_frequency_cm-1": 1335, "lines": [{"frequency_cm-1": 71, "symmetry": "B (⊥ b)", "relative_intensity": 2, "raman_active": true, "kinetic_energy": "K 89%"}, {"frequency_cm-1": 74, "symmetry": "A (∥ b)", "relative_intensity": 4, "raman_active": true, "kinetic_energy": "K 61%, O 33%"}, {"frequency_cm-1": 75, "symmetry": "B (⊥ b)", "relative_intensity": 6, "raman_active": true, "kinetic_energy": "K 58%, O 34%"}, {"frequency_cm-1": 107, "symmetry": "B (⊥ b)", "relative_intensity": 5, "raman_active": true, "kinetic_energy": "K 77%, O 20%"}, {"frequency_cm-1": 129, "symmetry": "B (⊥ b)", "relative_intensity": 1, "raman_active": true, "kinetic_energy": "K 71%, O 22%"}, {"frequency_cm-1": 131, "symmetry": "A (∥ b)", "relative_intensity": 0, "raman_active": true, "kinetic_energy": "K 90%"}, {"frequency_cm-1": 135, "symmetry": "A (∥ b)", "relative_intensity": 2, "raman_active": true, "kinetic_energy": "K 62%, O 32%"}, {"frequency_cm-1": 147, "symmetry": "B (⊥ b)", "relative_intensity": 2, "raman_active": true, "kinetic_energy": "K 77%, O 20%"}, {"frequency_cm-1": 149, "symmetry": "A (∥ b)", "relative_intensity": 2, "raman_active": true, "kinetic_energy": "K 54%, O 37%"}, {"frequency_cm-1": 152, "symmetry": "A (∥ b)", "relative_intensity": 4, "raman_active": true, "kinetic_energy": "K 54%, O 41%"}, {"frequency_cm-1": 164, "symmetry": "B (⊥ b)", "relative_intensity": 3, "raman_active": true, "kinetic_energy": "K 83%"}, {"frequency_cm-1": 177, "symmetry": "A (∥ b)", "relative_intensity": 3, "raman_active": true, "kinetic_energy": "O 61%, K 35%"}, {"frequency_cm-1": 185, "symmetry": "B (⊥ b)", "relative_intensity": 14, "raman_active": true, "kinetic_energy": "K 54%, O 40%"}, {"frequency_cm-1": 195, "symmetry": "A (∥ b)", "relative_intensity": 4, "raman_active": true, "kinetic_energy": "K 58%, O 38%"}, {"frequency_cm-1": 207, "symmetry": "B (⊥ b)", "relative_intensity": 4, "raman_active": true, "kinetic_energy": "O 49%, K 44%"}, {"frequency_cm-1": 220, "symmetry": "B (⊥ b)", "relative_intensity": 7, "raman_active": true, "kinetic_energy": "O 68%, K 21%"}, {"frequency_cm-1": 238, "symmetry": "A (∥ b)", "relative_intensity": 8, "raman_active": true, "kinetic_energy": "O 74%, K 18%"}, {"frequency_cm-1": 245, "symmetry": "B (⊥ b)", "relative_intensity": 6, "raman_active": true, "kinetic_energy": "O 90%", "motion": "turns BO₃ groups"}, {"frequency_cm-1": 251, "symmetry": "A (∥ b)", "relative_intensity": 0, "raman_active": true, "kinetic_energy": "O 84%"}, {"frequency_cm-1": 261, "symmetry": "B (⊥ b)", "relative_intensity": 8, "raman_active": true, "kinetic_energy": "O 88%", "motion": "turns BO₃ groups"}, {"frequency_cm-1": 298, "symmetry": "A (∥ b)", "relative_intensity": 0, "raman_active": true, "kinetic_energy": "O 89%", "motion": "turns BO₃ groups"}, {"frequency_cm-1": 412, "symmetry": "A (∥ b)", "relative_intensity": 0, "raman_active": true, "kinetic_energy": "Li 96%"}, {"frequency_cm-1": 432, "symmetry": "B (⊥ b)", "relative_intensity": 21, "raman_active": true, "kinetic_energy": "Li 83%"}, {"frequency_cm-1": 461, "symmetry": "B (⊥ b)", "relative_intensity": 17, "raman_active": true, "kinetic_energy": "Li 85%"}, {"frequency_cm-1": 495, "symmetry": "A (∥ b)", "relative_intensity": 0, "raman_active": true, "kinetic_energy": "Li 86%"}, {"frequency_cm-1": 527, "symmetry": "B (⊥ b)", "relative_intensity": 23, "raman_active": true, "kinetic_energy": "Li 72%, O 26%"}, {"frequency_cm-1": 530, "symmetry": "A (∥ b)", "relative_intensity": 21, "raman_active": true, "kinetic_energy": "Li 68%, O 29%"}, {"frequency_cm-1": 581, "symmetry": "A (∥ b)", "relative_intensity": 0, "raman_active": true, "kinetic_energy": "O 78%, Li 17%", "motion": "bends BO₃ groups"}, {"frequency_cm-1": 584, "symmetry": "B (⊥ b)", "relative_intensity": 2, "raman_active": true, "kinetic_energy": "O 71%, Li 23%", "motion": "bends BO₃ groups"}, {"frequency_cm-1": 614, "symmetry": "A (∥ b)", "relative_intensity": 10, "raman_active": true, "kinetic_energy": "O 81%", "motion": "bends BO₃ groups"}, {"frequency_cm-1": 614, "symmetry": "B (⊥ b)", "relative_intensity": 0, "raman_active": true, "kinetic_energy": "O 92%", "motion": "bends BO₃ groups"}, {"frequency_cm-1": 780, "symmetry": "B (⊥ b)", "relative_intensity": 12, "raman_active": true, "kinetic_energy": "B 83%, O 17%", "motion": "bends BO₃ groups"}, {"frequency_cm-1": 791, "symmetry": "A (∥ b)", "relative_intensity": 2, "raman_active": true, "kinetic_energy": "B 81%, O 18%", "motion": "bends BO₃ groups"}, {"frequency_cm-1": 890, "symmetry": "A (∥ b)", "relative_intensity": 0, "raman_active": true, "kinetic_energy": "O 99%", "motion": "stretches B–O symmetrically"}, {"frequency_cm-1": 892, "symmetry": "B (⊥ b)", "relative_intensity": 0, "raman_active": true, "kinetic_energy": "O 98%", "motion": "stretches B–O symmetrically"}, {"frequency_cm-1": 1148, "symmetry": "B (⊥ b)", "relative_intensity": 100, "raman_active": true, "kinetic_energy": "B 74%, O 26%", "motion": "stretches B–O antisymmetrically"}, {"frequency_cm-1": 1154, "symmetry": "A (∥ b)", "relative_intensity": 60, "raman_active": true, "kinetic_energy": "B 74%, O 25%", "motion": "stretches B–O antisymmetrically"}, {"frequency_cm-1": 1253, "symmetry": "B (⊥ b)", "relative_intensity": 73, "raman_active": true, "kinetic_energy": "B 75%, O 25%", "motion": "stretches B–O antisymmetrically"}, {"frequency_cm-1": 1283, "symmetry": "A (∥ b)", "relative_intensity": 71, "raman_active": true, "kinetic_energy": "B 74%, O 26%", "motion": "stretches B–O antisymmetrically"}]}, "ground_state": {"method": "r²SCAN", "program": "dft", "energy_above_hull_meV_per_atom": 0, "magnetic_order": "none"}, "notes_on_the_results": {"notes": ["The Born charges, as means over directions and each element's atoms, are 1.16 for K, 0.94 for Li, 1.74 for B and −1.67 for O. A line's dipole needn't follow from the mean Born charges, since their principal values run from 0.29 to 2.55 for B and from −2.41 to −1.14 for O."]}, "run_times": {"this_property": ["r²SCAN DFPT Γ-point phonons, permittivity and Born charges with their ground state (14 atoms, 48 k-points, further k-points of its own for the field's response): 88 s on 4 vCPUs (Intel Xeon 6975P-C)."]}}